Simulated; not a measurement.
{"formula": "Li3As", "space_group": "P6_3/mmc", "property": "shifts of the vibrations at Γ with pressure", "method": {"name": "harmonic modes at Γ, from force constants by perturbation theory in r²SCAN, in cells with 2% less and more volume, with the shape and atoms relaxed", "program": "The DFT code, with our own scripts for the modes and their slopes", "known_error": "In our tests on 14 insulators without moments, half of 62 measured slopes, all under 10 cm⁻¹ per GPa, were met within 0.4, and nine in ten within 1.1."}, "notes": ["A Grüneisen parameter is −d ln ν/d ln V, and a slope is that times the frequency over the bulk modulus, both at zero pressure and 0 K.", "In our tests, two codes' Grüneisen parameters differed by up to 0.15 for lines above 170 cm⁻¹, and mostly by up to 0.4 for those from 90 to 150, and none under 90 was compared. For a line near 90 cm⁻¹ that pressure softens fast, they were −5.9 and −4.4.", "Polar modes are taken at their transverse frequencies."], "caution": "The crystal's structure or ground state is in some doubt; see the notes after the results.", "values": {"highest_mode_slope_cm-1_per_GPa": 13.8, "highest_mode_gruneisen_parameter": 1.07, "least_gruneisen_parameter_of_modes_from_50_cm-1": -0.49, "modes": [{"frequency_cm-1": 84, "symmetry": "E2g", "allowed_in": "Raman", "gruneisen_parameter": 0.7, "slope_cm-1_per_GPa": 1.6, "kinetic_energy_and_motion": "As 92%"}, {"frequency_cm-1": 145, "symmetry": "B1g", "allowed_in": "neither Raman nor infrared", "gruneisen_parameter": 1.0, "slope_cm-1_per_GPa": 4.1, "kinetic_energy_and_motion": "As 90%"}, {"frequency_cm-1": 193, "symmetry": "A2u", "allowed_in": "infrared", "gruneisen_parameter": -0.49, "slope_cm-1_per_GPa": -2.5, "kinetic_energy_and_motion": "Li 89%"}, {"frequency_cm-1": 215, "symmetry": "E2u", "allowed_in": "neither Raman nor infrared", "gruneisen_parameter": 1.55, "slope_cm-1_per_GPa": 9.1, "kinetic_energy_and_motion": "Li 100%"}, {"frequency_cm-1": 218, "symmetry": "B1g", "allowed_in": "neither Raman nor infrared", "gruneisen_parameter": -0.1, "slope_cm-1_per_GPa": -0.6, "kinetic_energy_and_motion": "Li 92%"}, {"frequency_cm-1": 239, "symmetry": "E1u", "allowed_in": "infrared", "gruneisen_parameter": 1.55, "slope_cm-1_per_GPa": 10.1, "kinetic_energy_and_motion": "Li 81%, As 19%; stretches Li–As"}, {"frequency_cm-1": 304, "symmetry": "E2g", "allowed_in": "Raman", "gruneisen_parameter": 1.33, "slope_cm-1_per_GPa": 10.9, "kinetic_energy_and_motion": "Li 95%; stretches Li–As"}, {"frequency_cm-1": 305, "symmetry": "A2u", "allowed_in": "infrared", "gruneisen_parameter": 1.78, "slope_cm-1_per_GPa": 14.8, "kinetic_energy_and_motion": "Li 89%; stretches Li–As"}, {"frequency_cm-1": 307, "symmetry": "E1g", "allowed_in": "Raman", "gruneisen_parameter": 1.06, "slope_cm-1_per_GPa": 8.8, "kinetic_energy_and_motion": "Li 100%"}, {"frequency_cm-1": 333, "symmetry": "B1g", "allowed_in": "neither Raman nor infrared", "gruneisen_parameter": 1.57, "slope_cm-1_per_GPa": 14.2, "kinetic_energy_and_motion": "Li 98%; stretches Li–As"}, {"frequency_cm-1": 437, "symmetry": "E1u", "allowed_in": "infrared", "gruneisen_parameter": 1.25, "slope_cm-1_per_GPa": 14.8, "kinetic_energy_and_motion": "Li 97%; stretches Li–As"}, {"frequency_cm-1": 439, "symmetry": "A1g", "allowed_in": "Raman", "gruneisen_parameter": 1.26, "slope_cm-1_per_GPa": 15.0, "kinetic_energy_and_motion": "Li 100%; stretches Li–As"}, {"frequency_cm-1": 441, "symmetry": "E2g", "allowed_in": "Raman", "gruneisen_parameter": 1.21, "slope_cm-1_per_GPa": 14.6, "kinetic_energy_and_motion": "Li 97%; stretches Li–As"}, {"frequency_cm-1": 471, "symmetry": "B2u", "allowed_in": "neither Raman nor infrared", "gruneisen_parameter": 1.07, "slope_cm-1_per_GPa": 13.8, "kinetic_energy_and_motion": "Li 100%; stretches Li–As"}], "bulk_modulus_GPa": 37, "percent_change_of_axes_for_1_percent_of_volume": {"a": 0.32, "c": 0.36}}, "structure": {"cell": {"a": 4.353, "c": 7.772}, "sites": [["Li", "2b", 0, 0, 0.25], ["Li", "4f", "1/3", "2/3", 0.5848], ["As", "2c", "1/3", "2/3", 0.25]], "relaxed_in": "r²SCAN", "starting_structure": "a measured one from the Crystallography Open Database"}, "ground_state": {"method": "r²SCAN", "program": "dft", "energy_above_hull_meV_per_atom": 0, "magnetic_order": "none"}, "notes_on_the_results": {"notes": ["A separate calculation of its harmonic spectrum, by frozen waves, found no imaginary mode at its own wavevectors.", "The remaining notes are on the crystal's structure and ground state.", "Learned potentials relaxed some other structures of this formula and put them higher, and DFT didn't calculate them, so one may still be lower.", "At its size, the gap in r²SCAN is typically 20 to 40% too narrow, by our tests, and can be under half the real one."]}, "run_times": {"this_property": ["r²SCAN relaxation in a fixed cell, 5 runs (8 atoms, 405 k-points): from 7 s (1 step) to 12 s (3 steps) on 4 vCPUs (AMD EPYC), summing to 46 s.", "r²SCAN DFPT Γ-point phonons with their ground state, 3 runs (8 atoms, 144 k-points): 8 to 15 s each on 16 vCPUs, summing to 31 s.", "Together these used 11 vCPU-minutes."]}}